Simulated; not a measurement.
{"formula": "Cu3AsS4", "space_group": "I-42m", "property": "point defect", "of": {"defect": "S on As's site"}, "method": {"name": "HSE06 supercell at one k-point, with the atoms held where r²SCAN left them after a search in PBEsol, and corrected for its size", "program": "VASP 6.6.1, with our DFT code for the band gap and the permittivities, our DFT code for the step to the valence-band top, and pydefect 0.10.1 for the correction", "known_error": "This sort of defect wasn't checked systematically, but donors' levels deeper than 0.1 eV were 0.3 eV from measured ones on average, and anion vacancies' 0.5 eV; those tests had no host whose gap r²SCAN closes. Any check of this hybrid's levels against measurement, here or in the notes, used r²SCAN's step from the supercell's highest filled level to the valence-band top. None was repeated with the hybrid's own step, which is used here. That step is calculated in our DFT code, and is taken to be the same in VASP."}, "notes": ["Charges from +1 to −1 were calculated, in a supercell of 48 atoms whose images lie 9.8 Å apart. There, at one mean-value k-point, away from Γ, VASP relaxed eight defect structures with PBEsol, and then, with r²SCAN, the best at each charge that the defect held. A relaxation stops, often at its first step in the second functional, once it is predicted to gain under 4 meV more in the first or 8 meV in the second, and that gain is counted. One that runs out of steps may have up to 50 meV left. The size correction (after Kumagai and Oba) uses a static permittivity of 15.9 to 16.4 by axis, from our DFT code's perturbation theory with r²SCAN. That functional gives this crystal next to no gap, so the permittivity is a rough one, from a coarse k-mesh that avoids the points of high symmetry.", "Only the nearest neighbours are listed, so longer bonds may be left out.", "The remaining notes are on the crystal's structure and ground state.", "r²SCAN puts Cu's and Ag's filled d levels too high, so such a compound's gap is typically 0.6 to 1.1 eV too narrow, and can close."], "caution": "Some of these results are doubtful; see the notes after them.", "values": {"host_band_gap_eV": 0.73, "stable_charges": [0, -1], "further_charges_may_be_stable": true, "transition_levels": [{"charges": "0/-1", "above_valence_band_eV": 0.51, "below_conduction_band_eV": 0.21}]}, "structure": {"cell": {"a": 5.259, "c": 10.481}, "sites": [["Cu", "2a", 0, 0, 0], ["Cu", "4d", 0, 0.5, 0.25], ["As", "2b", 0, 0, 0.5], ["S", "8i", 0.2531, 0.2531, 0.1258]], "relaxed_in": "r²SCAN", "starting_structure": "a calculated one from the Materials Cloud three-dimensional crystals database, as copied in the data set Massive Atomic Diversity"}, "ground_state": {"method": "r²SCAN", "program": "our DFT code", "energy_above_hull_meV_per_atom": 22, "magnetic_order": "none"}, "notes_on_the_results": {"notes": ["VASP then ran HSE06 on two of the defect's structures and on the perfect cell, with the atoms held. Those are the states that were stable in r²SCAN or might become so, and the hybrid hasn't tested any other charge. The valence-band top is the perfect cell's highest level, moved by HSE06's own step from its k-point to the true top, and the gap of 0.7 eV is HSE06's by our DFT code. The step from the perfect cell's highest filled level to the valence-band top is 0.19 eV, by two HSE06 runs in our DFT code on r²SCAN's structures: the perfect supercell at its one k-point, and the crystal's own cell on a k-mesh. Having only one k-point shifts that level, usually downwards through the exact exchange, and counting the step from it cancels that error.", "As the Fermi level rises through the gap, the defect's charge goes from 0 to −1. (0/−1) lies 0.51 eV above the valence-band top and 0.21 eV below the conduction-band bottom. No positive state was found to be stable in the gap.", "Counting from the valence-band top, the study from r²SCAN's energies, in the same gap, has (0/−1) not settled.", "At a charge of 0, with one unpaired electron and 45% of the atoms' spin on two S, it has 4 S at 2.08 to 2.51 Å, where As had 4 S at 2.26 Å. At a charge of −1, it has 3 S at 2.12 to 2.41 Å, where As had 4 S at 2.26 Å (of which 1 S is now 2.63 Å away).", "Not every starting structure settled in the search for a distortion that traps a hole at a charge of −1, so a lower state at a charge of 0 may have been missed.", "The study in r²SCAN has this doubt. By a count of its electrons it could be a donor, but no run at a positive charge gave a state that is counted. r²SCAN's valence band lies above HSE06's, and may cover a donor level. So any level near that band may be wrong, and a positive charge may be stable."]}, "run_times": {"this_property": ["Our DFT code, r²SCAN single point, 2 runs (8 atoms): 7 s (75 k-points) and 11 s (245 k-points) on 4 vCPUs (AMD EPYC).", "Our DFT code, r²SCAN single point with band energies, 3 runs (8 atoms, 147 k-points): from 12 s (bands at 4 k-points) to 22 s (bands at 90 k-points) on 4 vCPUs (AMD EPYC), summing to 47 s.", "Our DFT code, r²SCAN single point with band energies (8 atoms, 147 k-points, bands at 463 k-points): 17 s on 16 vCPUs (AMD EPYC).", "Our DFT code, HSE06 single point with band energies, 2 runs (8 atoms, 5×5×5 k-mesh): 54 s (bands at 3 k-points) and 58 s (bands at 4 k-points) on 16 vCPUs (AMD EPYC).", "Our DFT code, HSE06 single point (8 atoms, 5×5×5 k-mesh): 28 s on 16 vCPUs (AMD EPYC).", "Our DFT code, r²SCAN DFPT permittivity and Born charges with their ground state (8 atoms, 75 k-points): 3.4 min on 4 vCPUs (AMD EPYC).", "Our DFT code, r²SCAN DFPT Γ-point phonons with their ground state (8 atoms, 75 k-points): 24 min on 4 vCPUs (AMD EPYC).", "pydefect, finite-size charge corrections, 8 runs: 2 to 3 s each on 4 vCPUs (AMD EPYC), summing to 19 s.", "Our DFT code, HSE06 single point of the perfect supercell for the step to the valence-band top (48 atoms, 1 k-point): 21 s on 16 vCPUs (Intel Xeon).", "Our DFT code, HSE06 single point with band edges for the step to the valence-band top (8 atoms, 180 k-points): 37 s on 16 vCPUs (Intel Xeon).", "Its runs, timed or not, include those on the perfect crystal, and the semilocal search for the defect's structures."]}}